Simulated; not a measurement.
{"fragment": "Ti(CH3CH(CH3)O)4", "formula": "TiC12H28O4", "face": "Ti₅Si₃(0001)", "about": "Part of a network of reactions for the thermal atomic layer deposition of Ti5Si3 on itself. The slab was cut from the crystal at rev-vdW-DF2's lattice (a = 7.444, c = 5.105 Å), and is 7.7 Å thick, with its lowest 53% of atoms held and Si and Ti outermost. In rev-vdW-DF2 it had the lowest surface energy of 13 endings of 3 low-index faces that aren't polar, each in its smallest cell, at chemical potentials midway between those of the film's equilibria with its two neighbouring solids. It's a magnet in rev-vdW-DF2, with up to 0.3 μB on an atom, and the learned potentials that proposed its structures take no spin. In rev-vdW-DF2's tests of this slab with Cl, CO and an adatom, a finer k-mesh than the energies' moved an energy of adsorption by up to 0.005 eV (0.2%), and more held layers by 0.08 eV (3.8%), where the percentages are of those energies' mean size. The moments lie in the slab's held underside, and the calculated crystal has none. They vary by a few μB a cell with the method and the k-mesh, at little cost in energy. r²SCAN+rVV10 would make the clean slab a stronger magnet, and 10 meV an atom lower than without spin, but that state isn't used.", "method": "Plane-wave PAW DFT. rev-vdW-DF2 made the structures and vibrations, from starts that learned potentials proposed, and r²SCAN+rVV10, optB88-vdW and RPBE are single points on those structures. optB88-vdW is close kin to rev-vdW-DF2, so their agreement shows little, and RPBE has no dispersion, so it binds large fragments too weakly. A star marks what is adsorbed. Each fragment is alone in its cell on a clean face, where a film that grows is crowded and rough. Energies are electronic, with no zero-point energy unless they say so. The slab is Ti54Si36, with its lowest 48 atoms held, in a cell of 1.44 nm² by 27.5 Å, with a dipole correction. Its k-mesh is 2×2 shifted for structures and 2×2 shifted for energies, which are extrapolated from a Gaussian smearing of 0.2 eV. Each energy had a search for lower electronic states. rev-vdW-DF2's also tested for a magnet, and the other methods have spin only where it found one. Free molecules and solids were relaxed in rev-vdW-DF2 too, in cells and meshes of their own, and each method has one cutoff for them and the slab. Atoms count as bonded within 1.22 times the sum of their covalent radii plus 0.1 Å, and hollows of different stacking aren't told apart. Wavenumbers are with the slab held still, so by the reduced mass the stretch of a bond to one of its atoms is too low, by up to about half where that atom is much the lighter.", "search": "The learned potential PET-MAD relaxed 112 starts, which were made by bringing the free molecule down onto the face, and as that could put its centre on the slab, 72 more that were docked. It then tried 96 changes to the lowest. Another learned potential relaxed 144 more starts. DFT relaxed 4 of the proposed structures.", "known_errors": ["Against 9 binding energies of H, O and small molecules on Ru, Rh and Ir, derived from measurements, the mean absolute error was 0.33 eV (29% of the mean size) in rev-vdW-DF2, 0.49 (43%) in r²SCAN+rVV10, 0.33 (29%) in optB88-vdW and 0.29 (25%) in RPBE. In rev-vdW-DF2, all of them were too strong. RPBE's error is mostly that of NH₃ and two alkanes, which it binds too weakly or not at all. In rev-vdW-DF2, 7 differences between them of over 0.2 eV (0.61 on average) were 25% off, and 100% had the right sign. So rev-vdW-DF2 missed our pass mark (0.2 eV and 25%, with differences under 50% off and 85% right in sign). Trends between faces are barely tested. No measured case had a halogen, a precursor or a large ligand, or was on Mo or a compound.", "In all 26 whole reactions that were checked against tabulated enthalpies (of metal halides, carbonyls and RuO₄), all four methods put the way from the gaseous precursor to the film too far uphill, by a mean 1.6 to 1.9 eV a molecule (47% to 57% of the mean size). Their spread doesn't show this error, and how it's shared among the steps is unknown.", "A random 75 early fragments were searched again, about three times as hard and from another seed. In rev-vdW-DF2 that found a state over 0.1 eV lower (3% of a mean formation energy) in 6 of them, by at most 0.8 eV. The larger ones among them had had about 50 to 65 starts on PET-MAD, where later ones have 112."], "first_starts_that_became_something_else_on_PET-MAD": {"Ti(CH3CH(CH3)O)3* + CH3CH(CH3)O*": 1}, "adsorption_energy_eV": {"reaction": "Ti(CH3CH(CH3)O)4(g) → Ti(CH3CH(CH3)O)4*", "rev-vdW-DF2": -3.74, "r²SCAN+rVV10": -4.08, "optB88-vdW": -3.95, "RPBE": -0.95, "range": "3.13 eV, 98% of their mean size (0.34 eV without RPBE)", "signs": "agree"}, "formation_energy_eV": {"reaction": "Ti(solid) + 12 CH4(g) + 4 H2O(g) → Ti(CH3CH(CH3)O)4* + 14 H2(g)", "rev-vdW-DF2": 0.5, "r²SCAN+rVV10": 1.0, "optB88-vdW": -0.15, "RPBE": 5.81, "range": "5.96 eV, 320% of their mean size (1.15 eV without RPBE)", "signs": "differ"}, "desorption": {"about": "Whole, by detailed balance with an ideal gas, assuming that every collision sticks with no barrier, on 15 sites a nm². It may react sooner. The adsorbate's atoms vibrate harmonically on a rigid slab, with imaginary modes and those under 50 cm⁻¹ raised to that, which understates the entropy of what is loosely bound.", "°C": [200, 300, 400], "rev-vdW-DF2_zero_point_change_on_adsorbing_eV": 0.05, "free_energy_of_adsorption_at_10_Pa_eV": {"rev-vdW-DF2": [-1.88, -1.5, -1.13], "r²SCAN+rVV10": [-2.22, -1.85, -1.47], "optB88-vdW": [-2.09, -1.72, -1.34]}, "log10_rate_constant_per_s": {"rev-vdW-DF2": [-16.3, -9.5, -4.8], "r²SCAN+rVV10": [-20.0, -12.6, -7.4], "optB88-vdW": [-18.6, -11.4, -6.4], "range": [3.7, 3.1, 2.6]}, "unbound_at_this_structure_or_too_weakly_bound_for_a_rate_in": ["RPBE"]}, "in_rev-vdW-DF2": {"bonded": "Ti to 3 Ti; O to 1 Ti (×3)", "bonds_to_the_slab_Å": {"Ti1–Ti(s)": [2.94, 3.0, 3.05], "O23–Ti(s)": [2.01], "O34–Ti(s)": [2.07], "O45–Ti(s)": [2.04]}, "own_bonds_Å": {"C2–C6": 1.53, "C6–C8": 1.53, "Ti1–O12": 1.83, "C6–O12": 1.42, "C13–C17": 1.52, "C17–C19": 1.52, "Ti1–O23": 1.95, "C17–O23": 1.47, "C24–C28": 1.52, "C28–C30": 1.52, "Ti1–O34": 1.92, "C28–O34": 1.47, "C35–C39": 1.52, "C39–C41": 1.52, "Ti1–O45": 1.94, "C39–O45": 1.47}, "bader_charge_e": -0.74, "bader_charges_e": {"Ti1": 1.73, "C2": 0.03, "C6": 0.53, "C8": 0.02, "O12": -1.1, "C13": 0.02, "C17": 0.43, "C19": 0.01, "O23": -1.15, "C24": 0.02, "C28": 0.44, "C30": 0.01, "O34": -1.14, "C35": 0.01, "C39": 0.44, "C41": 0.01, "O45": -1.14}, "work_function_eV": {"clean": 4.54, "with_it": 3.27}, "d_band_centre_of_the_bonded_atoms_when_clean_eV": 0.95, "moment_of_the_cell_μB": {"clean": 1.9, "with_it": 1.99}, "largest_move_of_a_slab_atom_Å": 0.28, "wavenumbers_cm-1": "47 48 57 61 71 83 90 98 112 116 121 125 132 138 140 148 149 158 169 192 201 211 213 223 225 240 241 253 271 280 287 327 356 372 379 387 402 407 414 435 452 472 497 516 533 557 567 788 801 803 839 884 886 891 895 898 900 905 910 913 913 915 970 1077 1079 1081 1110 1113 1127 1129 1132 1145 1150 1152 1157 1309 1315 1317 1321 1323 1325 1329 1332 1340 1342 1344 1347 1357 1358 1359 1364 1414 1418 1422 1424 1426 1427 1430 1431 1433 1435 1437 1440 1442 1449 1455 1461 2869 2900 2912 2932 2936 2937 2937 2943 2943 2944 2950 2969 2997 2998 3003 3004 3006 3008 3010 3012 3017 3018 3020 3025 3026 3026 3029 3037", "poses_and_their_eV_above_it_on_the_structures_mesh": [["Ti to 3 Ti; O to 1 Ti (×3)", 0.0], ["Ti to 3 Ti; O to 1 Ti (×3)", 0.03], ["Ti to 1 Si and 3 Ti; O to 1 Ti (×3)", 0.23]], "structure_Å": "Ti1 0.00 0.00 2.40; C2 0.52 -0.27 6.51; H3 1.60 -0.15 6.32; H4 0.26 -1.33 6.38; H5 0.32 0.01 7.56; C6 -0.29 0.62 5.57; H7 -1.37 0.47 5.79; C8 0.04 2.10 5.75; H9 -0.47 2.71 5.00; H10 1.12 2.27 5.66; H11 -0.28 2.43 6.75; O12 -0.08 0.22 4.22; C13 -3.20 1.84 3.59; H14 -2.46 1.88 4.41; H15 -4.21 1.84 4.04; H16 -3.10 2.75 2.98; C17 -3.03 0.61 2.73; H18 -3.81 0.61 1.95; C19 -3.12 -0.71 3.47; H20 -4.14 -0.82 3.88; H21 -2.41 -0.77 4.31; H22 -2.94 -1.55 2.79; O23 -1.77 0.72 1.99; C24 -0.55 -3.34 3.88; H25 -0.78 -2.51 4.56; H26 -0.25 -4.21 4.48; H27 -1.45 -3.61 3.32; C28 0.58 -2.97 2.93; H29 0.76 -3.82 2.25; C30 1.89 -2.60 3.60; H31 2.64 -2.36 2.84; H32 1.76 -1.74 4.28; H33 2.25 -3.46 4.19; O34 0.13 -1.88 2.06; C35 2.63 2.79 3.24; H36 3.20 3.13 4.12; H37 1.61 3.19 3.30; H38 3.11 3.19 2.33; C39 2.62 1.27 3.21; H40 2.13 0.90 4.12; C41 3.99 0.63 3.12; H42 4.58 0.92 4.01; H43 3.92 -0.46 3.08; H44 4.53 0.97 2.22; O45 1.74 0.81 2.12; Ti(s) 0.09 -1.85 -0.01; Ti(s) -1.48 0.84 0.00; Ti(s) 1.67 0.88 0.07"}, "notes_on_the_results": {"doubts": ["It has no spin in r²SCAN+rVV10, which would make the slab a stronger magnet. Its energy includes rev-vdW-DF2's change with spin less the clean slab's, of 0.00 eV."]}, "run_times": ["a search for a fragment's poses with the learned potential PET-MAD (135 atoms): 3,461 s on 16 vCPUs (Intel Xeon).", "relaxations with a learned potential, and not DFT (135 atoms): 65 s on one shared H100.", "rev-vdW-DF2 relaxation of a slab, 5 runs (90 to 135 atoms): 550 to 2,901 s each on 16 vCPUs (AMD EPYC, Intel Xeon).", "rev-vdW-DF2 single point on a slab, with a search for lower electronic states, 5 runs (90 to 135 atoms): 37 to 2,954 s each on 16 vCPUs (AMD EPYC, Intel Xeon).", "r²SCAN+rVV10 single point on a slab, with a search for lower electronic states, 2 runs (90 to 135 atoms): 142 to 357 s each on 16 vCPUs (AMD EPYC, Intel Xeon).", "optB88-vdW single point on a slab, with a search for lower electronic states, 2 runs (90 to 135 atoms): 834 to 3,083 s each on 16 vCPUs (AMD EPYC, Intel Xeon).", "RPBE single point on a slab, with a search for lower electronic states, 2 runs (90 to 135 atoms): 937 to 985 s each on 16 vCPUs (AMD EPYC).", "rev-vdW-DF2 force constants of an adsorbate by finite differences in the DFT code, 8 runs (135 atoms): 1,416 to 7,185 s each on 16 vCPUs (AMD EPYC, Intel Xeon)."]}